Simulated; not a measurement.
{"formula": "LiOsF6", "space_group": "R-3", "property": "lattice thermal conductivity", "of": {"temperature_K": 300}, "method": {"name": "the phonons' Boltzmann equation with three-phonon, four-phonon and isotope scattering but none by spins, and wave-like tunnelling between branches, on forces from r²SCAN", "program": "The DFT code, phono3py 4.13 and FourPhonon 1.3, with our own scripts for the force constants", "known_error": "In our test of r²SCAN near 300 K on 7 crystals with such strongly damped phonons, it was typically a factor of 1.4 from the measured value, and mostly too low. None of those was a metal or a magnet, or held hydrogen."}, "notes": ["The crystal is taken as perfectly ordered, and any mixing of its elements on one kind of site, as in a solid solution, would usually lower the conductivity, and greatly if their masses differ widely.", "The conductivity is a mean over directions, for the perfect lattice as it is at 0 K, whether or not that survives to this temperature.", "The force constants were fitted to the forces in 84 randomly displaced supercells, with Born charges found by perturbation theory with PBEsol+U, on the crystal as relaxed in that, with a U of 2.5 eV on Os.", "The strongest bonds set the cubic forces' share, which says little of a loosely held atom.", "The carriers' medians are weighted by the heat that each mode carries, and that of the free path needn't be the product of the other two. These medians follow whichever modes still carry the heat, so more scattering can raise them.", "Branches are counted from the lowest at each wavevector.", "The phonons' mesh has 1,089 wavevectors, and a listed mode's share of the heat is that of all its equivalent wavevectors together. The modes nearest Γ also stand for the longer waves that the mesh misses, so their shares, and those of the lowest frequencies, depend on the mesh. The four-phonon rates are sampled at random, so the lifetime and share of a mode that is scattered mostly that way can be far off.", "Tunnelling between branches is in the conductivity, and is left out of the shares of the heat and of the medians.", "The heat capacity and the diffusivity too are the vibrations' alone.", "Wavevectors q are in the reciprocal axes of the conventional cell.", "The values leave out spin–orbit coupling.", "The remaining notes are on the crystal's structure and ground state.", "With spin–orbit coupling a gap in r²SCAN is usually too narrow, so it needn't be nearer the real one than the gap without.", "The magnetic orders were compared without spin–orbit coupling, which is strong on Os, and can change which is lowest.", "r²SCAN can choose the wrong magnetic order, or give one to a crystal that really has none."], "caution": "Some of these results are doubtful; see the notes after them.", "values": {"conductivity_W_per_m_K": 1.7, "conductivity_by_axis_W_per_m_K": {"a": 1.6, "b": 1.6, "c": 1.9}, "isotopically_pure_conductivity_W_per_m_K": 1.7, "conductivity_in_100_nm_grains_W_per_m_K": 1.4, "conductivity_by_axis_within_one_100_nm_grain_W_per_m_K": {"a": 1.4, "b": 1.4, "c": 1.5}, "frequency_below_which_heat_is_carried_in_100_nm_grains_cm-1": {"50%": 44, "90%": 230}, "percent_of_heat_by_the_lowest_three_branches_in_100_nm_grains": 84, "lattice_thermal_diffusivity_mm2_per_s": 0.63, "isochoric_heat_capacity_MJ_per_m3_K": 2.67, "heat_carriers": {"median_free_path_nm": 12, "median_speed_km_per_s": 1.7, "median_lifetime_ps": 6.0, "percent_of_heat_capacity_that_carries_half_the_heat": 1.3}, "frequency_below_which_heat_is_carried_cm-1": {"50%": 39, "90%": 218}, "percent_of_heat_by_frequency_cm-1": {"0 to 50": 64, "50 to 100": 23, "100 to 150": 2, "150 to 200": 0, "200 to 250": 5, "250 to 300": 2, "over 300": 4}, "percent_of_heat_by_branch": {"1": 35, "2": 28, "3": 24, "4": 1, "5": 0, "6": 2, "7 to 24": 11}, "modes_that_carry_the_most_heat": [{"branch": 2, "at": "q = (1/11, 0, 0)", "equivalent_wavevectors": 6, "frequency_cm-1": 14, "speed_km_per_s": 2.5, "lifetime_ps": 31, "percent_of_heat": 5.0}, {"branch": 3, "at": "q = (0, 0, 1/3)", "equivalent_wavevectors": 2, "frequency_cm-1": 27, "speed_km_per_s": 3.2, "lifetime_ps": 26, "percent_of_heat": 3.3}, {"branch": 3, "at": "q = (1/11, 0, 0)", "equivalent_wavevectors": 6, "frequency_cm-1": 20, "speed_km_per_s": 3.1, "lifetime_ps": 11, "percent_of_heat": 2.8}, {"branch": 1, "at": "q = (1/11, 0, 0)", "equivalent_wavevectors": 6, "frequency_cm-1": 14, "speed_km_per_s": 2.1, "lifetime_ps": 22, "percent_of_heat": 2.6}, {"branch": 3, "at": "q = (1/11, 0, 1/3)", "equivalent_wavevectors": 6, "frequency_cm-1": 34, "speed_km_per_s": 3.0, "lifetime_ps": 9.9, "percent_of_heat": 2.4}, {"branch": 1, "at": "q = (1/11, 0, 1/3)", "equivalent_wavevectors": 6, "frequency_cm-1": 17, "speed_km_per_s": 1.6, "lifetime_ps": 31, "percent_of_heat": 2.2}, {"branch": 2, "at": "q = (0, 1/11, 1/3)", "equivalent_wavevectors": 6, "frequency_cm-1": 19, "speed_km_per_s": 2.0, "lifetime_ps": 18, "percent_of_heat": 1.9}, {"branch": 1, "at": "q = (0, 1/11, 1/3)", "equivalent_wavevectors": 6, "frequency_cm-1": 18, "speed_km_per_s": 1.7, "lifetime_ps": 21, "percent_of_heat": 1.6}], "heat_capacity_weighted_anharmonic_linewidth_percent_of_frequency": 7.9, "that_linewidth_without_four_phonon_scattering_percent": 4.9, "cubic_forces_at_classical_thermal_displacements_percent_of_harmonic": 18, "four_phonon_percent_of_heat_carrying_phonons_scattering": 19, "tunnelling_percent_of_conductivity": 14}, "structure": {"cell": {"a": 5.052, "c": 13.583}, "sites": [["Li", "3a", 0, 0, 0], ["Os", "3b", 0, 0, 0.5], ["F", "18f", 0.0117, 0.3822, 0.2471]], "relaxed_in": "r²SCAN", "starting_structure": "a calculated one from the Materials Project"}, "ground_state": {"method": "r²SCAN", "program": "dft", "energy_above_hull_meV_per_atom": 0, "magnetic_order": "antiferromagnetic"}, "notes_on_the_results": {"notes": ["The forces are those of the antiferromagnetic state that was calculated, at 0 K. Its spins then have less symmetry than the crystal, so the fit averages the force constants over their domains, and misses the harmonic forces by 0.6%. Heat that the spins carry is left out, and so is their scattering of phonons. That scattering would lower the lattice's part, above all where the spins are disordered. In our test at 300 K, MnF₂, MnO and MnTe, and NiO and Fe₂O₃ with a U, came out at 0.7 to 1.4 times their measured conductivities, but Cr₂O₃ at 3.4 times.", "The conductivity would be 26% higher without four-phonon scattering, and unchanged in the relaxation-time approximation.", "Our own correction for the longest sound waves, which phono3py's mesh samples poorly, gives 10% of the conductivity.", "The grains' walls are taken to scatter every phonon. The conductivity in grains includes 0.24 W/(m K) of tunnelling, which was calculated again with the walls' scattering added to the modes' widths. The values by axis within one grain include tunnelling.", "Tunnelling isn't calculated again for the mean values without four-phonon scattering and with one isotope of each element, but is held at 0.23 W/(m K).", "By the fitted force constants, the lowest optical mode at Γ is 102 cm⁻¹, with 100% of its kinetic energy on F; and the lowest mode of the waves that double the cell, at q = (0, 1/2, 1), is 55 cm⁻¹, moving the atoms mostly perpendicular to c, with 66% of its kinetic energy on Os and 32% on F. A mode can be low because its atoms are heavy, so these shares needn't show which atom is held most loosely.", "At 300 K its phonons are strongly damped. Heat then also shifts their frequencies, which is left out, and can change the value by a third or more.", "A separate calculation of its harmonic spectrum, by frozen waves, found no imaginary mode at its own wavevectors.", "The remaining notes are on the crystal's structure and ground state.", "Without a U, the gap in r²SCAN of a compound with moments on an open d shell can be several times too narrow."]}, "run_times": {"this_property": ["Drawing of randomly displaced supercells: 2 s on 4 vCPUs (Intel Xeon).", "r²SCAN single point, 88 runs (spin-polarised): from 6 s (48 atoms, 6 k-points) to 32 s (80 atoms, 2×2×2 k-mesh) on 16 vCPUs (AMD EPYC), summing to 23 min.", "PBEsol+U single point (16 atoms, 54 k-points, spin-polarised): 11 s on 4 vCPUs (AMD EPYC).", "PBEsol+U single point (16 atoms, 192 k-points, spin-polarised): 15 s on 16 vCPUs (AMD EPYC).", "PBEsol+U relaxation (16 atoms, 54 k-points, spin-polarised, 7 steps): 10 s on 16 vCPUs (AMD EPYC).", "PBEsol+U single point with band energies, 2 runs (16 atoms, 192 k-points, spin-polarised): 20 s (bands at 156 k-points) and 20 s (bands at 69 k-points) on 16 vCPUs (AMD EPYC).", "PBEsol+U DFPT permittivity and Born charges with their ground state (16 atoms, 72 k-points, further k-points of its own for the field's response, spin-polarised): 24 s on 16 vCPUs (AMD EPYC).", "phono3py and FourPhonon, phonon Boltzmann transport with three-phonon scattering and randomly sampled four-phonon processes, after a fit of force constants to given forces (8 atoms, 1,089 three-phonon q-points): 3.1 min on 16 vCPUs (AMD EPYC).", "Together these used 7.3 vCPU-hours."]}}